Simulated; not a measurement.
{"series": "Capture at the levels of Be_Ga–Zn_Ga in β-Ga₂O₃", "what_changes": "the charge", "about": "These values are gathered from the members' own records, and the series may have further members that aren't given here. A pair of members is compared in the methods that have both. The methods disagree on it if two put it in opposite orders, each by more than any stated margin, and it's otherwise too close to tell if one is within that margin. Signs are counted likewise. A percentage is null where the mean size is within the margin. Agreement between methods doesn't show that they're right.", "quantities": [{"quantity": "the level above the valence band, in eV", "methods_and_checks": ["DFT, in supercells of 120 to 224 sites, with the screened hybrid HSE06, r²SCAN with 1/ε∞ of exact exchange (DD-r²SCAN), the middle-range hybrid HISS and plain r²SCAN. Each has its own band edges and its own curves, along the line between the two charges' minima. A small v is a vacancy. HSE06's levels passed their lab check, missing 55 measured ones, mostly in Si, Ge and GaN, by 0.13 eV on average (10% of the gap), while HISS's and r²SCAN's failed it. HSE06's differences within a host missed by 0.14 eV, nearly their own mean size, its only three in oxides were about 0.4 eV too shallow, and no gate oxide or silicon nitride was checked."], "members": [{"member": "(+2/+1)", "note": "It lies on site 1 of Ga's 2 kinds (4 O at a mean 1.84 Å in the crystal) and site 1 of Ga's 2 kinds (4 O at a mean 1.84 Å in the crystal). Its own record has further notes. It's outside the gap in r²SCAN. The search for starts, in HSE06 or r²SCAN, met a state well under its own lowest Be_Ga–Zn_Ga(+2), at this charge or another, in which the host had rearranged further or another defect had formed. That state wasn't taken as a start. The search for starts, in HSE06 or r²SCAN, met a state well under its own lowest Be_Ga–Zn_Ga(+1), at this charge or another, in which the host had rearranged further or another defect had formed. That state wasn't taken as a start.", "HSE06": 0.5, "DD-r²SCAN": 1.24, "HISS": 1.04, "r²SCAN": -0.15}, {"member": "(+1/0)", "note": "It lies on site 1 of Ga's 2 kinds (4 O at a mean 1.84 Å in the crystal) and site 2 of Ga's 2 kinds (6 O at a mean 2.00 Å in the crystal). Its own record has further notes. The search for starts, in HSE06 or r²SCAN, met a state well under its own lowest Be_Ga–Zn_Ga(+1), at this charge or another, in which the host had rearranged further or another defect had formed. That state wasn't taken as a start.", "HSE06": 0.55, "DD-r²SCAN": 1.36, "HISS": 1.19, "r²SCAN": 0.02}, {"member": "(0/-1)", "note": "It lies on site 1 of Ga's 2 kinds (4 O at a mean 1.84 Å in the crystal) and site 2 of Ga's 2 kinds (6 O at a mean 2.00 Å in the crystal). Its own record has further notes.", "HSE06": 1.42, "DD-r²SCAN": 1.84, "HISS": 1.93, "r²SCAN": 0.32}, {"member": "(-1/-2)", "note": "It lies on site 1 of Ga's 2 kinds (4 O at a mean 1.84 Å in the crystal) and site 2 of Ga's 2 kinds (6 O at a mean 2.00 Å in the crystal). Its own record has further notes.", "HSE06": 1.86, "DD-r²SCAN": 2.69, "HISS": 2.52, "r²SCAN": 1.04}], "agreement": {"margin": 0.03, "all methods": {"on_each_pair's_order": {"agree": 6, "disagree": 0}}, "DD-r²SCAN against HSE06": {"on_each_member's_sign": {"agree": 4, "disagree": 0}, "on_each_pair's_order": {"agree": 6, "disagree": 0}, "mean_difference": 0.7, "mean_absolute_difference_as_percent_of_the_mean_size": 64.7, "mean_absolute_difference_in_changes_between_members_as_percent_of_their_mean_size": 26.3}, "HISS against HSE06": {"on_each_member's_sign": {"agree": 4, "disagree": 0}, "on_each_pair's_order": {"agree": 6, "disagree": 0}, "mean_difference": 0.587, "mean_absolute_difference_as_percent_of_the_mean_size": 54.3, "mean_absolute_difference_in_changes_between_members_as_percent_of_their_mean_size": 11.1}, "r²SCAN against HSE06": {"on_each_pair's_order": {"agree": 6, "disagree": 0}, "mean_difference": -0.775, "mean_absolute_difference_as_percent_of_the_mean_size": 71.6, "mean_absolute_difference_in_changes_between_members_as_percent_of_their_mean_size": 38.0}}}, {"quantity": "the mean of the two charges' relaxation energies, in eV", "methods_and_checks": ["DFT, in supercells of 120 to 224 sites, with the screened hybrid HSE06, r²SCAN with 1/ε∞ of exact exchange (DD-r²SCAN), the middle-range hybrid HISS and plain r²SCAN. Each has its own band edges and its own curves, along the line between the two charges' minima. A small v is a vacancy. These missed their lab check: 20 in HSE06, mostly in GaN, were too large by 0.17 eV on average (53% of their mean), as an offset and not a factor, though changes within a host were good to 28%."], "members": [{"member": "(+2/+1)", "note": "It lies on site 1 of Ga's 2 kinds (4 O at a mean 1.84 Å in the crystal) and site 1 of Ga's 2 kinds (4 O at a mean 1.84 Å in the crystal). Its own record has further notes. HSE06's and r²SCAN's rest on an extended curve.", "HSE06": 1.21, "DD-r²SCAN": 1.35, "HISS": 1.42, "r²SCAN": 0.83}, {"member": "(+1/0)", "note": "It lies on site 1 of Ga's 2 kinds (4 O at a mean 1.84 Å in the crystal) and site 2 of Ga's 2 kinds (6 O at a mean 2.00 Å in the crystal). Its own record has further notes. HSE06's and r²SCAN's rest on an extended curve.", "HSE06": 1.12, "DD-r²SCAN": 1.33, "HISS": 1.42}, {"member": "(0/-1)", "note": "It lies on site 1 of Ga's 2 kinds (4 O at a mean 1.84 Å in the crystal) and site 2 of Ga's 2 kinds (6 O at a mean 2.00 Å in the crystal). Its own record has further notes. HSE06's, DD-r²SCAN's, HISS's and r²SCAN's rest on an extended curve.", "HSE06": 3.46, "DD-r²SCAN": 3.87, "HISS": 4.27, "r²SCAN": 2.55}, {"member": "(-1/-2)", "note": "It lies on site 1 of Ga's 2 kinds (4 O at a mean 1.84 Å in the crystal) and site 2 of Ga's 2 kinds (6 O at a mean 2.00 Å in the crystal). Its own record has further notes. r²SCAN's rests on an extended curve.", "HSE06": 1.39, "DD-r²SCAN": 1.58, "HISS": 1.66, "r²SCAN": 0.99}]}, {"quantity": "the classical barrier to capturing an electron, in eV, where the level is in the gap and the curves give one under 2.5", "methods_and_checks": ["DFT, in supercells of 120 to 224 sites, with the screened hybrid HSE06, r²SCAN with 1/ε∞ of exact exchange (DD-r²SCAN), the middle-range hybrid HISS and plain r²SCAN. Each has its own band edges and its own curves, along the line between the two charges' minima. A small v is a vacancy. These missed their lab check: half of 16 in HSE06 were 0.12 to 2.3 eV where the measured activation energy is under 0.09, so a high one doesn't show that the real capture is slow."], "members": [{"member": "(+2/+1)", "note": "It lies on site 1 of Ga's 2 kinds (4 O at a mean 1.84 Å in the crystal) and site 1 of Ga's 2 kinds (4 O at a mean 1.84 Å in the crystal). Its own record has further notes. HSE06's, DD-r²SCAN's and HISS's rest on an extended curve."}, {"member": "(+1/0)", "note": "It lies on site 1 of Ga's 2 kinds (4 O at a mean 1.84 Å in the crystal) and site 2 of Ga's 2 kinds (6 O at a mean 2.00 Å in the crystal). Its own record has further notes. r²SCAN's rests on an extended curve."}, {"member": "(0/-1)", "note": "It lies on site 1 of Ga's 2 kinds (4 O at a mean 1.84 Å in the crystal) and site 2 of Ga's 2 kinds (6 O at a mean 2.00 Å in the crystal). Its own record has further notes. HSE06's is 0.1 to 0.3, by where the extension begins."}, {"member": "(-1/-2)", "note": "It lies on site 1 of Ga's 2 kinds (4 O at a mean 1.84 Å in the crystal) and site 2 of Ga's 2 kinds (6 O at a mean 2.00 Å in the crystal). Its own record has further notes."}]}, {"quantity": "the classical barrier to capturing a hole, in eV, where the level is in the gap and the curves give one under 2.5", "methods_and_checks": ["DFT, in supercells of 120 to 224 sites, with the screened hybrid HSE06, r²SCAN with 1/ε∞ of exact exchange (DD-r²SCAN), the middle-range hybrid HISS and plain r²SCAN. Each has its own band edges and its own curves, along the line between the two charges' minima. A small v is a vacancy. These missed their lab check: half of 16 in HSE06 were 0.12 to 2.3 eV where the measured activation energy is under 0.09, so a high one doesn't show that the real capture is slow."], "members": [{"member": "(+2/+1)", "note": "It lies on site 1 of Ga's 2 kinds (4 O at a mean 1.84 Å in the crystal) and site 1 of Ga's 2 kinds (4 O at a mean 1.84 Å in the crystal). Its own record has further notes. HSE06's rests on an extended curve.", "HSE06": 0.09, "DD-r²SCAN": 0.0, "HISS": 0.02}, {"member": "(+1/0)", "note": "It lies on site 1 of Ga's 2 kinds (4 O at a mean 1.84 Å in the crystal) and site 2 of Ga's 2 kinds (6 O at a mean 2.00 Å in the crystal). Its own record has further notes. HSE06's, DD-r²SCAN's, HISS's and r²SCAN's rest on an extended curve.", "HSE06": 0.05, "DD-r²SCAN": 0.0, "HISS": 0.01}, {"member": "(0/-1)", "note": "It lies on site 1 of Ga's 2 kinds (4 O at a mean 1.84 Å in the crystal) and site 2 of Ga's 2 kinds (6 O at a mean 2.00 Å in the crystal). Its own record has further notes. DD-r²SCAN's and r²SCAN's rest on an extended curve."}, {"member": "(-1/-2)", "note": "It lies on site 1 of Ga's 2 kinds (4 O at a mean 1.84 Å in the crystal) and site 2 of Ga's 2 kinds (6 O at a mean 2.00 Å in the crystal). Its own record has further notes. HSE06's, DD-r²SCAN's, HISS's and r²SCAN's rest on an extended curve.", "r²SCAN": 0.03}]}]}